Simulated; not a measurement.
{"formula": "BaPdWO6", "space_group": "P312", "property": "band gap under pressure", "method": {"name": "r²SCAN, from cells of slightly less and more volume with the shape and atoms relaxed, at 0 K", "program": "dft", "known_error": "In our tests of r²SCAN on nine mostly stiff crystals without moments, the gap's dE/d ln V was on average 1.0 eV from the measured one and its dE/dP 7 meV per GPa, though a soft crystal's error per GPa can be many times that."}, "notes": ["The slopes leave out spin–orbit coupling, which can change them.", "The remaining notes are on the crystal's structure and ground state.", "In our tests on compounds of Rh, Ir, Pd, Pt or Au with oxygen or a halogen, the gap in r²SCAN was typically 30 to 50% narrower than HSE06's, which may itself be too wide."], "caution": "Some of these results are doubtful; see the notes after them.", "values": {"gap_slope_with_pressure_meV_per_GPa": 10.3, "gap_slope_with_log_volume_eV": -0.93, "least_direct_gap_slope_with_log_volume_eV": -1.11, "hydrostatic_bulk_modulus_GPa": 90.8}, "structure": {"cell": {"a": 5.256, "c": 5.719}, "sites": [["Ba", "1a", 0, 0, 0], ["Pd", "1d", "1/3", "2/3", 0.5], ["W", "1f", "2/3", "1/3", 0.5], ["O", "6l", 0.3895, 0.0112, 0.6897]], "relaxed_in": "r²SCAN", "starting_structure": "a calculated one from the Alexandria database"}, "ground_state": {"method": "r²SCAN", "program": "dft", "energy_above_hull_meV_per_atom": 79, "band_gap_eV": 1.84, "band_gap_with_spin_orbit_eV": 1.77, "magnetic_order": "none"}, "notes_on_the_results": {"notes": ["With 2% less and more volume (steps of 0.02 in ln V), and the shape and atoms relaxed, the pressure changes by +1.90 and −1.74 GPa, which is a bulk modulus of 90.8 GPa. Each 1% of volume changes a by 0.18% and c by 0.63%.", "The r²SCAN gap changes by +17 meV when squeezed and by −20 meV when stretched, so dE/d ln V is −0.93 eV and dE/dP is 10.3 meV per GPa.", "The least direct gap changes by +21 meV when squeezed and by −24 meV when stretched, so its dE/d ln V is −1.11 eV and its dE/dP is 12.2 meV per GPa.", "A slope of under 1 eV in the volume is within the method's error, so even its sign is unsure."]}, "run_times": {"this_property": ["r²SCAN relaxation in a fixed cell, 5 runs (9 atoms, 7×7×7 k-mesh): from 6 s (2 steps) to 11 s (3 steps) on 16 vCPUs (AMD EPYC), summing to 45 s.", "r²SCAN single point with band energies, 3 runs (9 atoms, 81 k-points, bands at 43 k-points): 10 to 11 s each on 4 vCPUs (AMD EPYC), summing to 31 s.", "Together these used 14 vCPU-minutes."]}}